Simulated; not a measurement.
{"formula": "SrYCuSe3", "space_group": "Pnma", "property": "refractive index and optical absorption", "method": {"name": "r²SCAN by independent particles, moved to HSE06's gap, without excitons, local fields, phonons or spin–orbit coupling", "program": "dft", "known_error": "In our tests on 54 crystals with direct gaps over 1.2 eV, it missed the refractive index measured below the gap by 3% on average, while Abbe numbers were about a quarter too high, and absorption near the edge was often only half the measured."}, "notes": ["The onsets share the error of HSE06's gap. In our tests on 80 compounds of Cu or Ag, HSE06 missed the measured gap by 0.35 eV on average, and was usually too narrow.", "The remaining notes are on the crystal's structure and ground state.", "r²SCAN puts Cu's and Ag's filled d levels too high, so such a compound's gap is typically 0.6 to 1.1 eV too narrow, and can close."], "caution": "Some of these results are doubtful; see the notes after them.", "values": {"refractive_index_at_long_wavelengths": 2.54, "electronic_permittivity": 6.46, "refractive_index_at_589_nm": 2.75, "refractive_index_at_589_nm_by_polarisation": {"along a": 2.77, "along b": 2.78, "along c": 2.69}, "birefringence_at_long_wavelengths": 0.071, "birefringence_at_589_nm": 0.084, "abbe_number": null, "onset_of_direct_absorption_at_1_per_μm_eV": 2.59, "onset_above_band_gap_eV": 0.66, "onset_of_direct_absorption_at_10_per_μm_eV": 3.54, "direct_absorption_at_589_nm_per_μm": 0.0083, "efficiency_of_an_ideal_solar_cell_0.5_μm_thick_by_direct_absorption_percent": 9.7}, "structure": {"cell": {"a": 10.65, "b": 4.084, "c": 13.552}, "sites": [["Sr", "4c", 0.2287, 0.25, 0.0009], ["Y", "4c", 0.4839, 0.25, 0.2441], ["Cu", "4c", 0.2626, 0.25, 0.7225], ["Se", "4c", 0.0859, 0.25, 0.6084], ["Se", "4c", 0.2369, 0.25, 0.3283], ["Se", "4c", 0.4487, 0.25, 0.6158]], "relaxed_in": "r²SCAN", "starting_structure": "a calculated one from the Open Quantum Materials Database"}, "ground_state": {"method": "r²SCAN", "program": "dft", "energy_above_hull_meV_per_atom": 0, "magnetic_order": "none"}, "notes_on_the_results": {"notes": ["Every transition is moved up by 0.58 eV, which makes the least direct gap 1.93 eV, as in HSE06. That is also its band gap.", "The transition across r²SCAN's least direct gap, at Γ, is forbidden or nearly so: its Kane energy 2|p|²/m is under 0.01 eV. The first transition at that point whose mean Kane energy is 1 eV or more lies 1.32 eV higher.", "Direct absorption that is under 1 per μm, but can still matter in a thick piece, begins at the least direct gap of 1.93 eV.", "Some polarisation reaches 1 per μm at 2.54 eV, and at 2.85 eV all of them do, a spread of 0.31 eV. By axis, it is first reached at 2.85 eV along a, 2.54 eV along b and 2.56 eV along c.", "Up to 9 eV, the mean ε₂, smoothed by 0.1 eV, has peaks of 11 at 4.0 eV and 8.5 at 7.4 eV.", "Light of 589 nm lies above the direct gap, so the index there is the real part of a complex one, which we haven't tested and which can change fast with the wavelength. The mean index rises by 0.2156 from 656 to 486 nm, for an Abbe number of 8.1, which doesn't count, since the crystal absorbs at or near those wavelengths.", "Sunlight (AM1.5G) offers 16.3 mA/cm² above the band gap of 1.93 eV, of which a film 500 nm thick on a mirror, with no reflection at its front, absorbs 6.6. With only the radiative loss of a perfect absorber with that gap, a film's efficiency would be 9.7%.", "Spin–orbit coupling, which is left out, narrows the band gap by 0.05 eV, and may move the onsets by as much."]}, "run_times": {"this_property": ["HSE06 single point with band energies (24 atoms, 32 k-points, bands at 1 k-point): 88 s on 32 vCPUs (Intel Xeon).", "r²SCAN single point with independent-particle optics (24 atoms, 36 k-points, 18-point k-mesh for the optics, 324 bands, k·p interpolation between the k-points): 7.7 min on 4 vCPUs (Intel Xeon).", "r²SCAN single point with independent-particle optics (24 atoms, 36 k-points, 1 k-point for the optics, 76 empty bands): 1.9 min on 4 vCPUs (Intel Xeon).", "Together these used 86 vCPU-minutes."]}}